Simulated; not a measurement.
{"formula": "MoTe2", "space_group": "P6_3/mmc", "property": "a dopant's or impurity's charge states, levels and formation energy", "of": {"defect": "C on Mo's site"}, "series": ["Guests on Mo's site in MoTe2 (P6_3/mmc)", "C on Mo's site in different crystals"], "results": {"r²SCAN+rVV10": {"method": {"name": "r²SCAN+rVV10 supercell at one k-point, searched from several starting structures in PBEsol, corrected for its size, and set against HSE06's band edges", "program": "VASP 6.6.1 for the supercells and the alignment of the band edges, and our DFT code for the host's permittivities, gap in HSE06 and competing phases, with our own scripts for the search, the relaxations and the size correction", "known_error": "As it's run here, against 16 measured levels of s and p elements on a site (12 in Si or Ge), this method was 0.09 eV off on average, or 7% of the gap (34% at worst), where guessing mid-gap is 31% off. That passed our mark. It gave no value for 2 more. The tests of the method as it's run here weren't blind: the calculation, and our rules for which values count, were refined after results on those cases had been seen, though nothing was fitted to them. Formation energies were checked only for 8 interstitial 3d metals in Si, and were 0.43 eV (16%) from measured ones on average, and mostly too low.", "formation_energies": "They are VASP's, and aren't shifted to our DFT code's, since no repeat in that code gave one. Only one of the host's elements is set by our DFT code's formation energy of the host. VASP's PAW files here are lighter, and on 247 binary compounds such files' formation energies differed from our DFT code's by 2% on average, but by up to 0.6 eV an ion in oxides."}, "values": {"stable_charges": null, "transition_levels": null, "formation_energy_with_fermi_level_at_valence_band_top_eV": null, "formation_energy_with_fermi_level_in_mid_gap_eV": null}}, "HSE06": {"method": {"name": "HSE06 supercell at one k-point, with the atoms relaxed from where r²SCAN+rVV10 left them after a search in PBEsol, and corrected for its size", "program": "Our DFT code, after the semilocal runs in VASP 6.6.1, with our own scripts for the search, the relaxations and the size correction", "known_error": "As it's run here, against 18 measured levels of s and p elements on a site (13 in Si or Ge), this method was 0.08 eV off on average, or 9% of the gap (36% at worst), and mostly too high, where guessing mid-gap is 32% off. That passed our mark. The tests of the method as it's run here weren't blind: the calculation, and our rules for which values count, were refined after results on those cases had been seen, though nothing was fitted to them."}, "values": {"stable_charges": null, "transition_levels": null}}, "DD-RSH-CAM": {"method": {"name": "DD-RSH-CAM supercell at one k-point, with the atoms relaxed from where r²SCAN+rVV10 left them after a search in PBEsol, and corrected for its size", "program": "Our DFT code, after the semilocal runs in VASP 6.6.1, with our own scripts for the search, the relaxations and the size correction", "known_error": "As it's run here, against 16 measured levels of s and p elements on a site (13 in Si or Ge), this method was 0.10 eV off on average, or 10% of the gap (42% at worst), and mostly too high, where guessing mid-gap is 31% off. That passed our mark. It gave no value for 2 more. The tests of the method as it's run here weren't blind: the calculation, and our rules for which values count, were refined after results on those cases had been seen, though nothing was fitted to them."}, "values": {"stable_charges": null, "transition_levels": null}}}, "explaining_quantities": {"about": "These are for the first supercell, and the charges that came out stable, except those whose energy is only an estimate. Each functional relaxes from the last one's structure, and stops once it's predicted to gain under 8 meV more (16 in r²SCAN, after its first step), so distances may be a few hundredths of an Å off its own minimum, or still the last one's. One k-point can split bonds that should be equal, by as much as 6% for a soft centre in a narrow gap, and so a splitting of that size doesn't show a real distortion. A guest's move off its site may be false too. Orbitals are Kohn–Sham ones at the supercell's one k-point, which misses the band edges, and count from that functional's own valence-band top with no correction for the cell's charge, so they aren't transition levels. The nearest atoms needn't all be bonded.", "host_band_edges_on_r²SCAN+rVV10's_structure_with_the_mean_potentials_aligned": {"r²SCAN+rVV10": {"valence_band_top_eV": 0.0, "conduction_band_bottom_eV": 0.86}, "HSE06": {"valence_band_top_eV": -0.25, "conduction_band_bottom_eV": 0.94}}, "r²SCAN+rVV10": {"moments_and_shares": "within VASP's atomic spheres", "nearest_atoms_of_the_replaced_atom_Å": {"Te": [2.72, 2.72, 2.72, 2.72, 2.72, 2.72]}, "by_charge": {"+2": {"is_settled": false, "no_atom_moved_in_this_functional": true, "nearest_atoms_Å": {"Mo": [1.97, 1.98], "Te": [2.29, 2.29, 2.99, 2.99]}, "guest_off_its_site_Å": 2.74, "largest_move_of_a_host_atom_Å": 0.35, "the_cell's_moment_μB": 0, "highest_filled_orbital": {"percent_on_the_guest": 0}, "lowest_empty_orbital": {"eV": 0.17, "percent_on_the_guest": 0}}, "+1": {"is_settled": false, "nearest_atoms_Å": {"Mo": [1.96, 1.97], "Te": [2.31, 2.31, 2.98, 2.98]}, "guest_off_its_site_Å": 2.73, "largest_move_of_a_host_atom_Å": 0.27, "moment_on_the_guest_μB": -0.01, "highest_filled_orbital": {"eV": -0.01, "percent_on_the_guest": 0}, "lowest_empty_orbital": {"eV": 0.3, "percent_on_the_guest": 0}}, "0": {"is_settled": false, "nearest_atoms_Å": {"Mo": [1.96, 1.97], "Te": [2.31, 2.33, 2.95, 2.95]}, "guest_off_its_site_Å": 2.69, "largest_move_of_a_host_atom_Å": 0.37, "the_cell's_moment_μB": 0, "highest_filled_orbital": {"percent_on_the_guest": 0}, "lowest_empty_orbital": {"eV": 0.62, "percent_on_the_guest": 0}}, "-1": {"is_settled": false, "nearest_atoms_Å": {"Mo": [1.96, 1.97], "Te": [2.33, 2.35, 2.95, 2.97]}, "guest_off_its_site_Å": 2.65, "largest_move_of_a_host_atom_Å": 0.27, "moment_on_the_guest_μB": 0.0, "highest_filled_orbital": {"eV": 0.5, "percent_on_the_guest": 0}, "lowest_empty_orbital": {"eV": 0.79}}, "-2": {"is_settled": false, "no_atom_moved_in_this_functional": true, "nearest_atoms_Å": {"Te": [2.18, 2.2, 2.2, 2.27], "Mo": [3.44, 3.45]}, "guest_off_its_site_Å": 0.87, "largest_move_of_a_host_atom_Å": 0.89, "the_cell's_moment_μB": 0, "highest_filled_orbital": {"eV": 0.68}, "lowest_empty_orbital": {"eV": 1.1, "percent_on_the_guest": 0}}}}, "HSE06": {"moments_and_shares": "Hirshfeld's and Voronoi's, in our DFT code", "nearest_atoms_of_the_replaced_atom_Å": {"Te": [2.7, 2.7, 2.71, 2.71, 2.71, 2.71]}, "by_charge": {"+2": {"is_settled": false, "nearest_atoms_Å": {"Mo": [1.96, 1.97], "Te": [2.26, 2.26, 2.99, 2.99]}, "guest_off_its_site_Å": 2.77, "largest_move_of_a_host_atom_Å": 0.39, "the_cell's_moment_μB": 0, "lowest_empty_orbital": {"percent_on_the_guest": 0}}, "+1": {"is_settled": false, "nearest_atoms_Å": {"Mo": [1.96, 1.97], "Te": [2.28, 2.29, 2.97, 2.97]}, "guest_off_its_site_Å": 2.74, "largest_move_of_a_host_atom_Å": 0.27, "moment_on_the_guest_μB": 0.0, "highest_filled_orbital": {"eV": -0.12}, "lowest_empty_orbital": {"eV": 0.59}}, "0": {"is_settled": false, "nearest_atoms_Å": {"Mo": [1.95, 1.96], "Te": [2.28, 2.3, 2.95, 2.96]}, "guest_off_its_site_Å": 2.72, "largest_move_of_a_host_atom_Å": 0.35, "the_cell's_moment_μB": 0, "highest_filled_orbital": {"eV": 0.21}, "lowest_empty_orbital": {"eV": 0.95}}, "-1": {"is_settled": false, "nearest_atoms_Å": {"Mo": [1.97, 1.97], "Te": [2.31, 2.31, 2.98, 2.98]}, "guest_off_its_site_Å": 2.68, "largest_move_of_a_host_atom_Å": 0.26, "the_cell's_moment_μB": 3, "moment_on_the_guest_μB": 0.01, "highest_filled_orbital": {"eV": 0.46}, "lowest_empty_orbital": {"eV": 1.12, "percent_on_the_guest": 0}}, "-2": {"is_settled": false, "nearest_atoms_Å": {"Te": [2.16, 2.18, 2.19, 2.25], "Mo": [3.44, 3.44]}, "guest_off_its_site_Å": 0.87, "largest_move_of_a_host_atom_Å": 0.89, "the_cell's_moment_μB": 0, "highest_filled_orbital": {"eV": 0.74}, "lowest_empty_orbital": {"eV": 1.43, "percent_on_the_guest": 0}}}}, "DD-RSH-CAM": {"moments_and_shares": "Hirshfeld's and Voronoi's, in our DFT code", "nearest_atoms_of_the_replaced_atom_Å": {"Te": [2.7, 2.7, 2.71, 2.71, 2.71, 2.71]}, "by_charge": {"+2": {"is_settled": false, "nearest_atoms_Å": {"Mo": [1.95, 1.96], "Te": [2.28, 2.28, 2.99, 2.99]}, "guest_off_its_site_Å": 2.76, "largest_move_of_a_host_atom_Å": 0.38, "the_cell's_moment_μB": 0, "highest_filled_orbital": {"eV": -0.17}, "lowest_empty_orbital": {"eV": 0.39, "percent_on_the_guest": 0}}, "+1": {"is_settled": false, "nearest_atoms_Å": {"Mo": [1.96, 1.97], "Te": [2.29, 2.29, 2.97, 2.97]}, "guest_off_its_site_Å": 2.74, "largest_move_of_a_host_atom_Å": 0.28, "moment_on_the_guest_μB": -0.01, "highest_filled_orbital": {"eV": -0.05}, "lowest_empty_orbital": {"eV": 0.55}}, "0": {"is_settled": false, "nearest_atoms_Å": {"Mo": [1.95, 1.95], "Te": [2.3, 2.31, 2.95, 2.96]}, "guest_off_its_site_Å": 2.71, "largest_move_of_a_host_atom_Å": 0.35, "the_cell's_moment_μB": 0, "highest_filled_orbital": {"eV": 0.22}, "lowest_empty_orbital": {"eV": 0.91}}, "-1": {"is_settled": false, "nearest_atoms_Å": {"Mo": [1.96, 1.97], "Te": [2.31, 2.32, 2.99, 2.99]}, "guest_off_its_site_Å": 2.67, "largest_move_of_a_host_atom_Å": 0.26, "the_cell's_moment_μB": 3, "moment_on_the_guest_μB": 0.01, "highest_filled_orbital": {"eV": 0.48}, "lowest_empty_orbital": {"eV": 1.04, "percent_on_the_guest": 0}}, "-2": {"is_settled": false, "nearest_atoms_Å": {"Te": [2.17, 2.19, 2.19, 2.25], "Mo": [3.44, 3.44]}, "guest_off_its_site_Å": 0.87, "largest_move_of_a_host_atom_Å": 0.89, "the_cell's_moment_μB": 0, "highest_filled_orbital": {"eV": 0.69}, "lowest_empty_orbital": {"eV": 1.39, "percent_on_the_guest": 0}}}}}, "structure": {"host": {"relaxed_in": "r²SCAN+rVV10", "relaxed_by": "our DFT code", "cell": {"a": 3.542, "c": 14.181}, "sites": [["Mo", "2c", "1/3", "2/3", 0.25], ["Te", "4f", "1/3", "2/3", 0.6235]], "starting_structure": "a measured one from the Crystallography Open Database"}, "defect_in_r²SCAN+rVV10": {"supercell_vectors_Å": [[10.627, 0.0, 0.0], [5.313, 9.203, 0.0], [0.0, 0.0, 14.181]], "the_16_nearest_atoms_from_the_guest_by_charge_Å": {"+2, not settled": [["Mo", 1.94, -0.37, 0.0], ["Mo", -1.95, -0.37, 0.0], ["Te", 0.0, -1.49, -1.74], ["Te", 0.0, -1.49, 1.74], ["Te", 1.73, 1.76, -1.68], ["Te", 1.72, 1.76, 1.69], ["Te", -1.72, 1.81, -1.64], ["Te", -1.73, 1.81, 1.66], ["Mo", -0.02, -3.6, 0.0], ["Te", 3.59, -1.27, 1.94], ["Te", -3.58, -1.3, -1.94], ["Te", -3.58, -1.3, 1.95], ["Te", 3.6, -1.27, -1.94], ["Mo", 3.62, 2.69, 0.0], ["Mo", -3.67, 2.71, 0.01], ["Mo", 3.34, -3.12, 0.0]], "+1, not settled": [["Mo", 1.92, -0.4, -0.01], ["Mo", -1.94, -0.36, 0.0], ["Te", -0.03, -1.5, 1.75], ["Te", -0.03, -1.5, -1.76], ["Te", -1.64, 1.86, -1.65], ["Te", 1.73, 1.69, 1.73], ["Te", -1.65, 1.86, 1.65], ["Te", 1.76, 1.68, -1.76], ["Mo", -0.05, -3.58, 0.0], ["Te", 3.58, -1.32, 1.91], ["Te", -3.59, -1.32, -1.91], ["Te", -3.59, -1.32, 1.91], ["Te", 3.59, -1.33, -1.91], ["Mo", 3.57, 2.62, -0.01], ["Mo", -3.64, 2.73, 0.01], ["Mo", 3.35, -3.21, 0.01]], "0, not settled": [["Mo", 1.91, -0.45, -0.02], ["Mo", -1.94, -0.36, -0.02], ["Te", -0.06, -1.52, 1.73], ["Te", -0.06, -1.52, -1.77], ["Te", 1.75, 1.59, 1.77], ["Te", -1.56, 1.9, 1.64], ["Te", -1.56, 1.89, -1.69], ["Te", 1.77, 1.58, -1.83], ["Mo", -0.1, -3.6, -0.02], ["Te", 3.57, -1.39, 1.88], ["Te", -3.6, -1.35, 1.86], ["Te", 3.57, -1.39, -1.92], ["Te", -3.6, -1.35, -1.91], ["Mo", 3.53, 2.54, -0.02], ["Mo", -3.58, 2.74, -0.02], ["Mo", 3.3, -3.31, -0.02]], "-1, not settled": [["Mo", 1.9, -0.47, -0.03], ["Mo", -1.93, -0.41, 0.0], ["Te", -0.04, -1.55, 1.74], ["Te", -0.05, -1.55, -1.77], ["Te", 1.74, 1.6, 1.77], ["Te", -1.61, 1.8, -1.73], ["Te", -1.66, 1.77, 1.75], ["Te", 1.79, 1.57, -1.85], ["Mo", -0.07, -3.63, -0.01], ["Te", 3.56, -1.42, 1.86], ["Te", -3.58, -1.39, -1.9], ["Te", -3.59, -1.41, 1.88], ["Te", 3.58, -1.45, -1.89], ["Mo", 3.55, 2.5, -0.02], ["Mo", -3.58, 2.66, 0.0], ["Mo", 3.37, -3.36, 0.01]], "-2, not settled": [["Te", -1.61, -0.94, -1.12], ["Te", 1.89, -0.89, -0.7], ["Te", 0.18, 2.08, -0.71], ["Te", -1.0, -0.59, 1.95], ["Mo", -3.36, 0.16, 0.73], ["Mo", -1.52, -3.0, 0.73], ["Te", 0.24, 2.32, 2.72], ["Te", 2.15, -0.96, 2.73], ["Mo", -1.6, 3.27, 0.9], ["Mo", 2.02, -3.04, 0.9], ["Mo", 1.99, 3.32, 0.89], ["Mo", 3.89, 0.06, 0.89], ["Te", -3.31, 2.23, -0.96], ["Te", 0.28, -4.0, -0.97], ["Te", 3.73, 2.15, -0.86], ["Te", 0.27, 0.15, -4.47]]}}}, "notes": {"on all the methods": ["Charges from +2 to −2 were calculated, in a supercell of 54 atoms whose images lie 10.6 Å apart. There, at one mean-value k-point, away from Γ, VASP relaxed 36 defect structures with PBEsol, and then, with r²SCAN+rVV10, the best at each charge that the defect held. A relaxation stops, often at its first step in the second functional, once it is predicted to gain under 4 meV more in the first or 8 meV in the second (16 after its first step), and that gain is counted. One that runs out of steps may have up to 50 meV left. The size correction (after Kumagai and Oba) uses a static permittivity of 9 to 20 by axis.", "An electron that might trap itself beside it wasn't sought.", "This C has no valence electron left to give once the defect's charge is 0, so at +2 the further holes are on the host's atoms.", "Only the nearest neighbours are listed, so longer bonds may be left out.", "Every value leaves out spin–orbit coupling, which in r²SCAN+rVV10 hardly changes the host's gap.", "The host was relaxed with its symmetry kept. On a coarser k-mesh that both codes took, VASP's gap with the supercell's PAW files differs from our DFT code's in HSE06 by −0.004 eV (−0.3%), and in DD-RSH-CAM by +0.008 eV (+0.7%).", "DD-RSH-CAM's share of exact exchange comes from the electronic permittivity in r²SCAN, and wasn't made self-consistent. Fitted to the screening in the random-phase approximation on r²SCAN's bands, its inverse range is 1.32 Å⁻¹.", "The search can miss a lower structure. In the quickest 59 settled defects of a random sample, twelve further random starting structures at each charge that they held lowered the least energy at some Fermi level by over 0.1 eV in 8, in r²SCAN's first supercell, and by up to 1.3 eV (26% of that gap). This record's search had no such random structures.", "These energies are the first supercell's alone, at one k-point. ", "To scale any error here, 0.1 eV is 8.4% of this crystal's gap in HSE06. The tests and other runs of ours that the methods' notes cite mostly used earlier builds of the programs."], "on r²SCAN+rVV10": ["The band edges are HSE06's, by our DFT code, 1.2 eV apart, with the top placed by VASP. Aligned by the mean electrostatic potential, HSE06's valence-band top lies 0.25 eV below r²SCAN+rVV10's, and its conduction-band bottom 0.08 eV above r²SCAN+rVV10's, whose gap is 0.86 eV with the supercell's settings. Unless it is said below, a deep level stays put while those edges move, so its depth changes by that edge's shift.", "The defect's levels aren't settled, since the search for a trapped hole found, as its lowest, one that has at most a quarter of its orbital on any one atom, and whose depth this method can't give.", "What follows is what came out all the same, and none of it is settled.", "At a charge of 0, it has 2 Mo at 1.96 Å and 2 Te at 2.32 Å, where Mo had 6 Te at 2.72 Å (of which 6 Te are now 2.95 to 5.13 Å away), and lies 2.7 Å off the site. At a charge of −1, with one unpaired electron and 71% of the atoms' spin on three Mo and two Te, it has 2 Mo at 1.97 Å and 2 Te at 2.34 Å, where Mo had 6 Te at 2.72 Å (of which 6 Te are now 2.95 to 5.12 Å away), and lies 2.6 Å off the site. At a charge of +1, with one unpaired electron and 65% of the atoms' spin on two Mo and four Te, it has 2 Mo at 1.97 Å and 2 Te at 2.31 Å, where Mo had 6 Te at 2.72 Å (of which 6 Te are now 2.98 to 5.12 Å away), and lies 2.7 Å off the site. At a charge of +2, it has 2 Mo at 1.98 Å and 2 Te at 2.29 Å, where Mo had 6 Te at 2.72 Å (of which 6 Te are now 2.99 to 5.02 Å away), and lies 2.7 Å off the site. At a charge of −2, it has 4 Te at 2.18 to 2.27 Å, where Mo had 6 Te at 2.72 Å (of which 2 Te are now 3.59 Å away), and lies 0.9 Å off the site, and one Te atom has moved 0.9 Å towards the defect's site.", "At a charge of +1 the defect can capture an electron from the conduction-band bottom, which frees 0.78 eV. Its luminescence isn't settled, since its levels aren't, so these numbers are only for information. The atoms then move, by 3.7 amu^½ Å in mass-weighted distance, and give 0.13 eV to phonons, so the emission peaks at 0.65 eV. By the forces that set off that motion, the phonons' mean energy is 11 meV, and so the Huang–Rhys factor is 12. That makes the band 0.09 eV wide at half its height in the cold, and 0.19 eV at 300 K. The two states' parabolas cross 0.82 eV up, which is the classical barrier to capture without light. Any error in HSE06's gap passes into these energies.", "Each layer's mean position in its plane was held, since in a supercell one defect can make whole layers slide, as it couldn't in a large crystal. The spin isn't settled, since with three unpaired electrons the charge of +1 lies only about 0.06 eV higher than with one; and with two unpaired electrons the charge of 0 lies only about 0.12 eV higher than with none; and with three unpaired electrons the charge of −1 lies only about 0.01 eV higher than with one. That near the valence-band top, and at so high a charge, (+2/+1) may not lie in the gap at all, given the error of the correction for the cell's size. That near the conduction-band bottom, and at so high a charge, (−1/−2) may not lie in the gap at all, given the error of the correction for the cell's size.", "These further numbers aren't settled. At a charge of +1 the search for a trapped hole found one that is bound by 0.21 eV, but only 14% of it lies on its leading atom. The distortion that traps the hole costs 0.08 eV, so that its light would peak at 0.90 eV.", "The chemical potentials rest on energies at 0 K in r²SCAN+rVV10, by our DFT code, of the elements, the host and any competing phases, each relaxed within its symmetry and searched for lower magnetic states in small cells. Those phases were picked from lists of known and predicted crystals by earlier calculations and learned potentials' estimates, so one may have been missed. Unmeasured cells that seem to be only the host with a little of the guest weren't counted.", "At a charge of 0, −1, +1 and +2 it has moved so far that it is really an interstitial beside a vacancy."], "on HSE06": ["The defect's levels aren't settled, since the search for a trapped hole found, as its lowest, one that has at most a quarter of its orbital on any one atom, and whose depth this method can't give. What follows is what came out all the same, and none of it is settled.", "Our DFT code then relaxed the perfect cell and nine of the defect's structures in HSE06, on the same lattice but without dispersion forces. The perfect cell's atoms moved by up to 0.02 Å, which gained 0.15 eV, and the defect's structures were given the same moves beforehand. The valence-band top and the gap of 1.21 eV are HSE06's by our DFT code for the crystal's own cell, whose atoms were relaxed likewise, but on a k-mesh and with its symmetry kept. That widened the gap by 0.02 eV.", "At each structure's end our DFT code searched for a lower electronic state, with the net spin free. The atoms were held in that search, so it can miss a state that is lower only once they have moved. At a charge of +2 the state that counts is that search's, with opposed moments and no net spin, and lies 0.04 eV below the state with no net spin from which the search began, which is part of its gain on relaxing. At a charge of 0 the state that counts is that search's, with opposed moments and no net spin, and lies 0.05 eV below the state with no net spin from which the search began, which is part of its gain on relaxing. At a charge of −2 it found a state 0.07 eV lower, with a net moment of 0.0 μB, which isn't counted, since the host's atoms take moments in it.", "As the Fermi level rises through the gap, the defect's charge goes from +2 to +1, then 0, then −1, then −2. (+2/+1) lies 0.07 eV above the valence-band top and 1.14 eV below the conduction-band bottom. (+1/0) lies 0.34 eV above the valence-band top and 0.87 eV below the conduction-band bottom. (0/−1) lies 0.72 eV above the valence-band top and 0.49 eV below the conduction-band bottom. (−1/−2) lies 1.00 eV above the valence-band top and 0.21 eV below the conduction-band bottom.", "At a charge of 0, it has 2 Mo at 1.95 Å and 2 Te at 2.29 Å, where Mo had 6 Te at 2.71 Å (of which 6 Te are now 2.95 to 5.15 Å away), and lies 2.7 Å off the site. At a charge of +1, with one unpaired electron and 56% of the atoms' spin on two Mo and two Te, it has 2 Mo at 1.96 Å and 2 Te at 2.28 Å, where Mo had 6 Te at 2.71 Å (of which 6 Te are now 2.97 to 5.15 Å away), and lies 2.7 Å off the site. At a charge of −1, with three unpaired electrons and 60% of the atoms' spin on four Mo and two Te, it has 2 Mo at 1.97 Å and 2 Te at 2.31 Å, where Mo had 6 Te at 2.71 Å (of which 6 Te are now 2.98 to 5.06 Å away), and lies 2.7 Å off the site. At a charge of +2, it has 2 Mo at 1.97 Å and 2 Te at 2.26 Å, where Mo had 6 Te at 2.71 Å (of which 6 Te are now 2.99 to 5.02 Å away), and lies 2.8 Å off the site. At a charge of −2, it has 4 Te at 2.16 to 2.25 Å, where Mo had 6 Te at 2.71 Å (of which 2 Te are now 3.58 Å away), and lies 0.9 Å off the site, and one Te atom has moved 0.9 Å towards the defect's site.", "The defect's own relaxation in HSE06 gained 0.07 eV at +2, 0.03 eV at +1, 0.07 eV at 0, 0.01 eV at −1 and 0.02 eV at −2.", "At a charge of +1 the defect can capture an electron from the conduction-band bottom, which frees 0.87 eV. Its luminescence isn't settled, since its levels aren't, so these numbers are only for information. The atoms then move, by 3.0 amu^½ Å in mass-weighted distance, and give 0.09 eV to phonons, so the emission peaks at 0.79 eV. They relax too little within the cell for the phonons' energy to be told from noise, but by a classical estimate the band is 0.16 eV wide at half its height at 300 K. As it came, that energy is 15 meV, for a Huang–Rhys factor of 5.7, which is only for information. The two states' parabolas cross 1.8 eV up, which is the classical barrier to capture without light. Any error in HSE06's gap passes into these energies.", "Each layer's mean position in its plane was held, since in a supercell one defect can make whole layers slide, as it couldn't in a large crystal. That near the valence-band top, and at so high a charge, (+2/+1) may not lie in the gap at all, given the error of the correction for the cell's size. That near the conduction-band bottom, and at so high a charge, (−1/−2) may not lie in the gap at all, given the error of the correction for the cell's size.", "At a charge of 0, +1, −1 and +2 it has moved so far that it is really an interstitial beside a vacancy."], "on DD-RSH-CAM": ["The defect's levels aren't settled, since the search for a trapped hole found, as its lowest, one that has at most a quarter of its orbital on any one atom, and whose depth this method can't give. What follows is what came out all the same, and none of it is settled.", "Our DFT code then relaxed the perfect cell and nine of the defect's structures in DD-RSH-CAM, on the same lattice but without dispersion forces. The perfect cell's atoms moved by up to 0.02 Å, which gained 0.10 eV, and the defect's structures were given the same moves beforehand. The valence-band top and the gap of 1.14 eV are DD-RSH-CAM's by our DFT code for the crystal's own cell, whose atoms were relaxed likewise, but on a k-mesh and with its symmetry kept. That widened the gap by 0.01 eV. DD-RSH-CAM's share of exact exchange falls from 100% at short range to 6% at long range, which is the inverse of the crystal's electronic permittivity, and is half way between at 0.4 Å. Where a band edge is made of d levels whose shell isn't full, DD-RSH-CAM's gap can be far too wide: by 1 to 3 eV in the monoxides from MnO to NiO (Liu et al., 2020, J. Phys.: Condens. Matter 32, 015502). In our tests it is 0.7 eV too wide in TiO₂, whose shell is empty, and in LiCoO₂, whose cobalt has no moment, it is 6.5 eV where HSE06 gives 4.2.", "At each structure's end our DFT code searched for a lower electronic state, with the net spin free. The atoms were held in that search, so it can miss a state that is lower only once they have moved. At a charge of +2 the state that counts is that search's, with opposed moments and no net spin, and lies 0.05 eV below the state with no net spin from which the search began, which is part of its gain on relaxing. At a charge of 0 the state that counts is that search's, with opposed moments and no net spin, and lies 0.07 eV below the state with no net spin from which the search began, which is part of its gain on relaxing. At a charge of −2 it found a state 0.11 eV lower, with a net moment of 0.0 μB, which isn't counted, since the host's atoms take moments in it.", "That puts (+2/+1) 1.03 eV, (+1/0) 0.78 eV, (0/−1) 0.34 eV and (−1/−2) 0.17 eV below HSE06's conduction-band bottom.", "At a charge of 0, it has 2 Mo at 1.95 Å and 2 Te at 2.30 Å, where Mo had 6 Te at 2.71 Å (of which 6 Te are now 2.95 to 5.16 Å away), and lies 2.7 Å off the site. At a charge of +1, with one unpaired electron and 59% of the atoms' spin on two Mo and two Te, it has 2 Mo at 1.96 Å and 2 Te at 2.29 Å, where Mo had 6 Te at 2.71 Å (of which 6 Te are now 2.97 to 5.15 Å away), and lies 2.7 Å off the site. At a charge of −1, with three unpaired electrons and 48% of the atoms' spin on four Mo, it has 2 Mo at 1.97 Å and 2 Te at 2.32 Å, where Mo had 6 Te at 2.71 Å (of which 6 Te are now 2.99 to 5.06 Å away), and lies 2.7 Å off the site. At a charge of +2, it has 2 Mo at 1.96 Å and 2 Te at 2.28 Å, where Mo had 6 Te at 2.71 Å (of which 6 Te are now 2.99 to 5.01 Å away), and lies 2.8 Å off the site. At a charge of −2, it has 4 Te at 2.17 to 2.25 Å, where Mo had 6 Te at 2.71 Å (of which 2 Te are now 3.59 Å away), and lies 0.9 Å off the site, and one Te atom has moved 0.9 Å towards the defect's site.", "The defect's own relaxation in DD-RSH-CAM gained 0.06 eV at +2, 0.03 eV at +1, 0.08 eV at 0, 0.01 eV at −1 and 0.01 eV at −2.", "At a charge of +1 the defect can capture an electron from the conduction-band bottom, which frees 0.81 eV. Its luminescence isn't settled, since its levels aren't, so these numbers are only for information. The atoms then move, by 2.9 amu^½ Å in mass-weighted distance, and give 0.09 eV to phonons, so the emission peaks at 0.72 eV. By the forces that set off that motion, the phonons' mean energy is 14 meV, and so the Huang–Rhys factor is 6.7. That makes the band 0.08 eV wide at half its height in the cold, and 0.16 eV at 300 K. The two states' parabolas cross 1.4 eV up, which is the classical barrier to capture without light. Any error in DD-RSH-CAM's gap passes into these energies.", "Each layer's mean position in its plane was held, since in a supercell one defect can make whole layers slide, as it couldn't in a large crystal. That near the valence-band top, and at so high a charge, (+2/+1) may not lie in the gap at all, given the error of the correction for the cell's size. That near the conduction-band bottom, and at so high a charge, (−1/−2) may not lie in the gap at all, given the error of the correction for the cell's size.", "At a charge of 0, +1, −1 and +2 it has moved so far that it is really an interstitial beside a vacancy."]}, "run_times": ["HSE06 single point, with a search for lower states, in our DFT code, 2 runs (54 atoms): 1,446 to 2,478 s each on 8 vCPUs (Intel Xeon).", "HSE06 relaxation, with a search for lower states, in our DFT code, 10 runs (54 atoms): 1,244 to 15,445 s each on 8 vCPUs (AMD EPYC, Intel Xeon).", "HSE06 band edges of the host in our DFT code, 2 runs (6 atoms): 13 to 50 s each on 16 vCPUs (Intel Xeon).", "HSE06 relaxation of the host's own cell in our DFT code (6 atoms): 12 s on 8 vCPUs (AMD EPYC).", "DD-RSH-CAM single point, with a search for lower states, in our DFT code, 2 runs (54 atoms): 1,858 to 2,668 s each on 8 vCPUs (Intel Xeon).", "DD-RSH-CAM relaxation, with a search for lower states, in our DFT code, 10 runs (54 atoms): 941 to 21,577 s each on 8 vCPUs (AMD EPYC, Intel Xeon).", "DD-RSH-CAM band edges of the host in our DFT code, 2 runs (6 atoms): 21 to 59 s each on 16 vCPUs (Intel Xeon).", "DD-RSH-CAM relaxation of the host's own cell in our DFT code (6 atoms): 12 s on 8 vCPUs (AMD EPYC)."]}